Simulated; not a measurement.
{"formula": "RbCuPuCl5", "space_group": "C2/c", "property": "effective masses", "method": {"name": "r²SCAN+rVV10 without spin–orbit coupling or phonons, as the bare bands' conductivity masses, averaged over each edge's carriers at 300 K", "program": "The DFT code and BoltzTraP2 26.3.1"}, "notes": ["A carrier's mass is the harmonic mean over directions.", "The distance to the next band is the least at one k-point, among the states within 0.1 eV of the edge.", "A density-of-states mass is that of one band with both spins which would hold as many carriers.", "The moments are held in their order, which a real crystal may have lost at 300 K. Another order, even of nearly the same energy, can halve or double a heavy mass.", "In reality an actinide's 5f bands are much changed by spin–orbit coupling and by correlation, which are left out, so the figures for any edge that is made of them are only a rough guide.", "Coordinates of k are in the reciprocal axes of the conventional cell.", "The remaining notes are on the crystal's structure and ground state.", "r²SCAN binds monovalent Cu in halides too weakly against divalent Cu and the metal, by 0.3 to 0.5 eV for each Cu atom in our tests against measurement. So it makes the real CuCl, CuBr and CuI unstable, and halides with less Cu too stable.", "A partly filled 5f shell has several states in r²SCAN, and a calculation can end in one that is up to 0.1 eV per atom above the lowest, with another gap and another ranking of the magnetic orders.", "r²SCAN puts the filled 5f levels of plutonium too high and the empty ones too low, so the real gap may be much wider than r²SCAN's, as it was by 1.5 to 2 eV in our tests of three dioxides.", "r²SCAN+rVV10 can choose the wrong magnetic order, or give one to a crystal that really has none."], "caution": "Some of these results are doubtful; see the notes after them.", "values": {"electron_mass_mₑ": 15, "electron_masses_by_direction_mₑ": {"at 9° from c": 11, "along b": 14, "at 9° from the normal to the bc plane": 25}, "electron_density_of_states_mass_mₑ": 6.7, "effective_density_of_conduction_states_at_300_K_per_cm3": 4.3e+20, "conduction_bottom_at": "zone-boundary point k = (0, 1, 0)", "distance_to_the_next_conduction_band_of_its_spin_eV": 0.0, "distance_to_the_conduction_bottom_of_the_other_spin_eV": 1.69, "hole_mass_mₑ": 13, "hole_masses_by_direction_mₑ": {"normal to the bc plane": 10, "along b": 13, "along c": 17}, "hole_density_of_states_mass_mₑ": 8.1, "effective_density_of_valence_states_at_300_K_per_cm3": 5.8e+20, "valence_top_at": "zone-boundary point k = (0.5, 0.5, 0)", "distance_to_the_next_valence_band_of_its_spin_eV": 0.0, "distance_to_the_valence_top_of_the_other_spin_eV": 0.19}, "structure": {"cell": {"a": 8.698, "b": 11.769, "c": 9.882, "beta": 111.28}, "sites": [["Rb", "4e", 0, 0.3632, 0.25], ["Cu", "4e", 0, 0.6913, 0.25], ["Pu", "4a", 0, 0, 0], ["Cl", "4e", 0, 0.0951, 0.25], ["Cl", "8f", 0.1171, 0.2067, 0.6145], ["Cl", "8f", 0.1879, 0.4188, 0.9344]], "relaxed_in": "r²SCAN+rVV10", "starting_structure": "a calculated one from the Alexandria database"}, "ground_state": {"method": "r²SCAN+rVV10", "program": "dft", "energy_above_hull_meV_per_atom": 75, "magnetic_order": "ferromagnetic", "kind_of_order_is_decided_in_this_method": false}, "notes_on_the_results": {"notes": ["HSE06 puts the valence top at Γ, so the holes' masses may differ from these.", "The gap of these bands, 0.90 eV, is well under HSE06's, 2.85, so their edges may be other states than the real ones, or have other shapes.", "The remaining notes are on the crystal's structure and ground state.", "The ground state's moments on plutonium are the spins alone, without the orbital moments that spin–orbit coupling brings. The real moments on plutonium, and their order, may be quite different, or they may vanish.", "The magnetic order is undecided, since the lowest states are too close to rank with confidence.", "The gap depends on the order: in r²SCAN+rVV10 and on the same k-points, another state, with opposed spins and no net moment, has a gap that is 0.06 eV wider."], "on_the_method": {"known_error": "We have no test on magnets or on bands as narrow as its electrons' and holes', whose masses depend strongly on the functional, and whose real carriers often hop as small polarons."}}, "run_times": {"this_property": ["r²SCAN+rVV10 single point with band energies, 5 runs (16 atoms, 96 k-points, spin-polarised): from 2.8 min (bands at 63 k-points) to 7.5 min (bands at 231 k-points) on 16 vCPUs (Intel Xeon), summing to 24 min.", "BoltzTraP2, band interpolation and Boltzmann transport (16 atoms, 22 bands, 293 irreducible k-points): 6 s on 4 vCPUs (AMD EPYC).", "Together these used 6.4 vCPU-hours."]}}